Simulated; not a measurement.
{"formula": "Gd2CuO4", "space_group": "Cmce", "property": "surface energy and band edges", "of": {"face": "(3 1 1)", "termination": "half a plane of O, with 2 O at 0.69 Å and Gd2O at 1.25 Å beneath it as cut"}, "method": {"name": "r²SCAN on a slab, with HSE06 for the band edges that are marked so", "program": "dft", "known_error": "Magnets with a gap are untested, and on ten faces of other crystals ionisation energies were on average 0.8 eV too low in r²SCAN and 0.4 eV off in HSE06, and up to 1.7 and 1.1 too low."}, "notes": ["The slab was started in the crystal's magnetic order, and no other was tried at the face.", "The moments are sizes, for each element's outermost atoms, however deep those lie. Each is within a sphere whose radius is about 0.4 of its atom's shortest bond, so a change in that bond at the face changes the value by that alone.", "The cut leaves half of one plane on each side, and a face that ends in a whole plane can have very different values.", "The cut breaks 18.5 Gd–O (2.25 to 2.83 Å) and 3.1 Cu–O (1.96 Å) bonds per nm², for the two new faces together.", "The slab's atoms weren't shaken in DFT, so any distortion that orders the orbitals at the face may have been missed. In our tests with a U on six faces whose ions have a choice of orbitals, shaking lowered two surface energies, by 12 and 23%.", "The slab is bare and stoichiometric. A learned potential (PET-OMat, with Tb for Gd) chose its cut and starting positions, from which r²SCAN relaxed it, with its middle held. A reconstruction may have been missed.", "The remaining notes are on the crystal's structure and ground state.", "r²SCAN can choose the wrong magnetic order, or give one to a crystal that really has none."], "caution": "The crystal's structure or ground state is in some doubt; see the notes after the results.", "values": {"surface_energy_J_per_m2": 1.07, "ionisation_energy_eV": 5.44, "electron_affinity_eV": 4.92, "ionisation_energy_hse06_eV": 6.34, "electron_affinity_hse06_eV": 3.72, "gap_at_face_eV": 0.52, "tensile_surface_stress_averaged_over_directions_N_per_m": 1.8, "outer_atoms_move_out_from_slab_middle_A": {"O": -0.44}, "moment_within_spheres_of_topmost_atoms_μB": {"Gd": 6.83, "Cu": 0.45}, "their_moment_within_spheres_in_the_crystal_μB": {"Gd": 6.84, "Cu": 0.49}}, "structure": {"cell": {"a": 11.949, "b": 5.494, "c": 5.493}, "sites": [["Gd", "8d", 0.3487, 0, 0], ["Cu", "4a", 0, 0, 0], ["O", "8e", 0.25, 0.2428, 0.25], ["O", "8f", 0, 0.2193, 0.7198]], "relaxed_in": "r²SCAN", "starting_structure": "a calculated one from the Open Quantum Materials Database", "slab": {"atoms": 84, "thickness_A": 16.7, "surface_cell": {"a": 7.77, "b": 8.57, "gamma": 103.1}}}, "ground_state": {"method": "r²SCAN", "program": "dft", "energy_above_hull_meV_per_atom": 0, "magnetic_order": "antiferromagnetic"}, "notes_on_the_results": {"notes": ["The remaining notes are on the crystal's structure and ground state.", "Without a U, the gap in r²SCAN of a compound with moments on an open d shell can be several times too narrow."]}, "run_times": {"this_property": ["The learned potential PET-OMat, first guess at the structure, which DFT may not use (14 atoms): 8 s on 4 vCPUs (Intel Xeon).", "The learned potential PET-OMat, screening and relaxations of candidate slabs, 3 runs (at most 96 atoms): from 66 s (1 face) to 5.5 min (14 faces) on 16 vCPUs (AMD EPYC), summing to 9.5 min.", "r²SCAN relaxation in a fixed cell, 8 runs (spin-polarised, cell with vacuum): from 60 s (28 atoms, 25 k-points, 5 steps) to 5.4 min (140 atoms, 6 k-points, 5 steps) on 16 vCPUs (AMD EPYC), summing to 22 min.", "r²SCAN single point, 16 runs (spin-polarised): from 23 s (14 atoms, 6×6×6 k-mesh) to 11 min (140 atoms, 12 k-points, cell with vacuum) on 16 vCPUs (AMD EPYC), summing to 35 min.", "r²SCAN single point (28 atoms, 9 k-points, spin-polarised, cell with vacuum): 47 s on 4 vCPUs (AMD EPYC).", "r²SCAN single point with band energies, 5 runs (spin-polarised): from 21 s (14 atoms, 162 k-points, bands at 1 k-point) to 17 min (140 atoms, 12 k-points, bands at 17 k-points, cell with vacuum) on 16 vCPUs (AMD EPYC), summing to 32 min.", "r²SCAN single point with band energies (14 atoms, 36 k-points, bands at 1 k-point, spin-polarised): 18 s on 4 vCPUs (AMD EPYC).", "HSE06 single point with band energies (14 atoms, 36 k-points, bands at 5 k-points, spin-polarised): 68 s on 16 vCPUs (AMD EPYC).", "HSE06 single point, 3 runs (spin-polarised, cell with vacuum): from 2.0 min (28 atoms, 9 k-points) to 7.5 min (56 atoms, 6 k-points) on 16 vCPUs (AMD EPYC), summing to 12 min.", "HSE06 single point (84 atoms, 6 k-points, spin-polarised, cell with vacuum): 8.8 min on 32 vCPUs (Intel Xeon).", "Together these used 34 vCPU-hours.", "These runs were for 4 cuts of its faces together."]}}